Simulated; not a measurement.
{"series": "Ions by the loss of Cl from MCl3(NH3), in the gas", "what_changes": "the central atom, M", "about": "These values are gathered from the members' own records, and the series may have further members that aren't given here. A pair of members is compared in the methods that have both. The methods disagree on it if two put it in opposite orders, each by more than any stated margin, and it's otherwise too close to tell if one is within that margin. Signs are counted likewise. A percentage is null where the mean size is within the margin. Agreement between methods doesn't show that they're right.", "quantities": [{"quantity": "the threshold at 0 K of dissociative attachment, with the electron on what is lost, in eV"}, {"quantity": "the threshold at 0 K of dissociative ionisation, in eV", "methods_and_checks": ["A threshold is the least energy that an electron has to bring for the parts at rest, with no barrier or resonance calculated, and a negative one means that the step gives out energy. Single points in PySCF, in a triple-zeta basis with diffuse functions (quadruple zeta for CCSD(T)), on ωB97X-D3(BJ) structures, with a shared spin–orbit shift and, unless the value is vertical, zero-point energy. A member may never have been made. Each ion has the lowest form that any start reached. Other isomers weren't searched for, and may lie lower. The check that follows covers only the members that are marked as within it. On 16 measured thresholds of dissociative ionisation (of halomethanes, three hydrides and three carbonyls), ωB97M-V is off by a mean of 0.25 eV (2.1%), which passes the limit of 3% that was set beforehand, as do its trends."], "members": [{"member": "e⁻ + YCl3(NH3) → YCl2(NH3)⁺ + Cl + 2 e⁻", "ωB97M-V": 11.28, "PBE0-D3(BJ)": 11.19, "r²SCAN-D4": 11.22, "B2GP-PLYP-D3(BJ)": 11.29, "CCSD(T)": 11.31}, {"member": "e⁻ + LaCl3(NH3) → LaCl2(NH3)⁺ + Cl + 2 e⁻", "ωB97M-V": 10.76, "PBE0-D3(BJ)": 10.68, "r²SCAN-D4": 10.7, "B2GP-PLYP-D3(BJ)": 10.78, "CCSD(T)": 10.73}, {"member": "e⁻ + TiCl3(NH3) → TiCl2(NH3)⁺ + Cl + 2 e⁻", "ωB97M-V": 11.29, "PBE0-D3(BJ)": 11.24, "r²SCAN-D4": 11.25, "B2GP-PLYP-D3(BJ)": 11.27, "CCSD(T)": 11.34}, {"member": "e⁻ + HfCl3(NH3) → HfCl2(NH3)⁺ + Cl + 2 e⁻", "ωB97M-V": 11.15, "PBE0-D3(BJ)": 11.08, "r²SCAN-D4": 11.16, "B2GP-PLYP-D3(BJ)": 11.11, "CCSD(T)": 11.13}, {"member": "e⁻ + BCl3(NH3) → BCl2(NH3)⁺ + Cl + 2 e⁻", "ωB97M-V": 10.53, "PBE0-D3(BJ)": 10.53, "r²SCAN-D4": 10.52, "B2GP-PLYP-D3(BJ)": 10.44, "CCSD(T)": 10.55}, {"member": "e⁻ + AlCl3(NH3) → AlCl2(NH3)⁺ + Cl + 2 e⁻", "ωB97M-V": 11.45, "PBE0-D3(BJ)": 11.43, "r²SCAN-D4": 11.48, "B2GP-PLYP-D3(BJ)": 11.4, "CCSD(T)": 11.47}, {"member": "e⁻ + GaCl3(NH3) → GaCl2(NH3)⁺ + Cl + 2 e⁻", "ωB97M-V": 11.13, "PBE0-D3(BJ)": 11.09, "r²SCAN-D4": 11.17, "B2GP-PLYP-D3(BJ)": 11.1, "CCSD(T)": 11.15}, {"member": "e⁻ + InCl3(NH3) → InCl2(NH3)⁺ + Cl + 2 e⁻", "ωB97M-V": 11.0, "PBE0-D3(BJ)": 10.93, "r²SCAN-D4": 11.02, "B2GP-PLYP-D3(BJ)": 10.95, "CCSD(T)": 11.01}, {"member": "e⁻ + SiCl3(NH3) → SiCl2(NH3)⁺ + Cl + 2 e⁻", "ωB97M-V": 10.06, "PBE0-D3(BJ)": 10.05, "r²SCAN-D4": 10.09, "B2GP-PLYP-D3(BJ)": 9.95, "CCSD(T)": 9.99}, {"member": "e⁻ + SbCl3(NH3) → SbCl2(NH3)⁺ + Cl + 2 e⁻", "ωB97M-V": 9.96, "PBE0-D3(BJ)": 9.95, "r²SCAN-D4": 10.0, "B2GP-PLYP-D3(BJ)": 9.9, "CCSD(T)": 9.93}], "agreement": {"margin": 0.05, "all methods": {"on_each_member's_sign": {"agree": 10, "disagree": 0}, "on_each_pair's_order": {"agree": 41, "disagree": 0, "too_close_to_tell": 4}}, "PBE0-D3(BJ) against ωB97M-V": {"on_each_member's_sign": {"agree": 10, "disagree": 0}, "on_each_pair's_order": {"agree": 43, "disagree": 0, "too_close_to_tell": 2}, "mean_difference": -0.044, "mean_absolute_difference_as_percent_of_the_mean_size": 0.4, "mean_absolute_difference_in_changes_between_members_as_percent_of_their_mean_size": 6.5}, "r²SCAN-D4 against ωB97M-V": {"on_each_member's_sign": {"agree": 10, "disagree": 0}, "on_each_pair's_order": {"agree": 42, "disagree": 0, "too_close_to_tell": 3}, "mean_difference": 0.0, "mean_absolute_difference_as_percent_of_the_mean_size": 0.3, "mean_absolute_difference_in_changes_between_members_as_percent_of_their_mean_size": 7.7}, "B2GP-PLYP-D3(BJ) against ωB97M-V": {"on_each_member's_sign": {"agree": 10, "disagree": 0}, "on_each_pair's_order": {"agree": 42, "disagree": 0, "too_close_to_tell": 3}, "mean_difference": -0.042, "mean_absolute_difference_as_percent_of_the_mean_size": 0.4, "mean_absolute_difference_in_changes_between_members_as_percent_of_their_mean_size": 7.9}, "CCSD(T) against ωB97M-V": {"on_each_member's_sign": {"agree": 10, "disagree": 0}, "on_each_pair's_order": {"agree": 43, "disagree": 0, "too_close_to_tell": 2}, "mean_difference": 0.0, "mean_absolute_difference_as_percent_of_the_mean_size": 0.3, "mean_absolute_difference_in_changes_between_members_as_percent_of_their_mean_size": 6.9}}}, {"quantity": "the threshold at 0 K of dissociative attachment, with the electron on what remains, in eV"}]}